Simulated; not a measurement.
{"film": "amorphous Ga–Zn oxide (Ga:Zn = 5:1)", "defect": "an oxygen vacancy", "method": "Plane-wave PAW DFT in VASP 6.6.1, with the potentials In_d, Ga_d_GW, Zn, O and H, at 450 eV, in a periodic amorphous cell of about 72 metal atoms, made self-consistent at the one k-point (¼, ¼, ¼). Each run begins with a rough one in PBEsol, which in a charged cell gives a BRMIX warning, as it starts from neutral atoms. Every run is a single point at a structure that r²SCAN relaxed in our DFT code, in a cell that a learned potential had quenched. A defect's structure is a minimum from a search about one site. It needn't be the lowest there, nor its charge the stable one. The cell has one defect for about 100 O, and a uniform background cancels any charge. Its O are matched to the perfect film's by the least movement, which also names any vacant site, and a distance from the defect is from the nearest of that site and its H. The O K edge is the absorption of X-rays by one O's 1s electron, in the dipole approximation, as the mean of three polarisations. The cell is made self-consistent, without spin, with a whole 1s electron or half of one taken from that O and from the cell, in the meta-GGA r²SCAN or LAK. With that density held, the empty levels are found at four special k-points. A line's energy is its level, plus the cost in total energy of the whole hole in the same functional, plus one constant for each method, which puts crystalline ZnO's highest peak at 537.6 eV, the median of seven published spectra, which span 1.1 eV. Lines are Gaussians, 1 eV wide at half height, and there are no vibrations or excitations of a second electron. Everything is for 528 to 548 eV. The edge is where the cross-section first reaches 0.25 Mb, the mean energy is weighted by it, and a peak is a maximum that stands out by 3% of the highest. An initial-state shift is the depth of r²SCAN's 1s level with no hole, less the mean in the perfect cell. For that, the levels of the half of the atoms that lie furthest from the defect are aligned with the perfect cell's. The O is the hydroxyl's, or at a vacancy the one within 4 Å whose level the vacancy changes most, up or down. It's compared with the O at the same site of the perfect film. A film's spectrum would be the mean over all its O. The initial-state shifts aren't corrected for the charged defect's periodic images or background. In, Ga and Zn count as bonded to O within 2.65, 2.35 and 2.5 Å, and to H within 2.45, 2.2 and 2.25, and H to O within 1.3.", "film's_making": "The film is modelled by 8 cubic, periodic and stoichiometric cells of 174 atoms, with no surface and no hydrogen of their own. A learned potential cooled each from a melt, at 10 K/ps from 1,900 to 700 K, at no pressure. r²SCAN relaxed the cells to zero pressure, though a cube keeps a shear stress of about 1 GPa, and aged them: it put a vacancy (neutral, and +2) or a proton at each O, or a hydride beside each metal atom, relaxed, undid that and relaxed again, and kept any form that was over 0.04 eV lower with no O–O or metal–metal bond. A wider search can still find lower ones. A sputtered or ALD film isn't made so, and its structure may differ.", "known_errors": "At three sites in r²SCAN with a whole hole, a 3×3×3 mesh in place of the four k-points changed the cross-section by 1% on average, and moved the edge and peaks by at most 0.1 eV, though a faint peak can come or go. No larger cell was tried, and no second code has repeated a spectrum.", "lab_check": "Six measured peaks of crystalline β-Ga₂O₃, In₂O₃ and Mg(OH)₂ were compared with our nearest ones. On the scale that we had fixed beforehand, from the highest peaks of ZnO and MgO, r²SCAN's with a whole hole were 1.0 eV off on average, or 30% of the peaks' spacing, which misses our bar of 15%. That matched different peaks of MgO, so after seeing the spectra we set the scale here on ZnO alone. On it the miss is 0.5 eV (15%) with a whole hole in either functional, which is no fresh test. Half a hole does as well on the oxides, but gives no separate first peak in the hydroxide. The heights weren't checked, and we found no measured spectrum of a film like these or of a defect.", "series": "O K edges: oxygen vacancies in amorphous Ga–Zn oxide (Ga:Zn = 5:1)", "cell": {"name": "cell 8, site 161", "atoms_with_no_defect": "Ga60 Zn12 O102", "side_Å": 12.8, "film's_density_g/cm³": 5.2}, "charge": "+2", "metals_about_the_vacant_site_in_the_perfect_film": "Ga2Zn", "atoms_within_4_Å_of_the_defect_or_described_below,_by_their_numbers_in_this_cell,_xyz_in_Å": "the vacant site: 0.00 0.00 0.00; Ga 38: 1.65 -1.35 0.27; O 165: 2.09 0.47 0.28; Ga 3: 1.13 1.82 1.23; O 127: 0.95 -1.93 -1.35; Zn 71: -2.28 -0.56 -1.10; O 99: -0.41 2.54 0.46; O 92: 0.79 -2.08 1.65; O 137: 0.43 0.79 2.69; Ga 12: -0.13 -1.01 2.75; O 108: -1.79 -2.29 -0.45; O 152: -1.36 0.25 -2.72; O 129: -1.81 -1.39 2.16; Ga 13: 0.22 1.13 -3.07; O 100: 1.81 0.21 -2.91; Ga 32: -0.47 -3.13 -1.40; O 148: -3.60 0.74 -0.77; O 172: 2.05 3.18 -0.11; O 171: 0.22 2.92 -2.42; Ga 2: 0.47 3.74 -0.81; Ga 54: 3.82 0.57 -0.52; Ga 45: 2.43 -1.75 -2.53; O 151: 3.18 -2.29 0.39", "about_this_form": ["The film doesn't go back once this defect is undone, so its changes include a lasting rearrangement."], "O": "atom 165", "is": "the most changed O within 4 Å", "neighbours_(and_how_many_O_each_metal_has)": "Ga at 1.88 Å (4 O), Ga at 1.90 Å (5 O), Ga at 1.91 Å (4 O)", "from_the_defect_Å": 2.16, "in_the_perfect_film": "Ga at 1.84 Å (4 O), Ga at 1.90 Å (5 O), Ga at 2.05 Å (5 O)", "moved_from_there_Å": 1.37, "initial-state_shift_in_r²SCAN_eV": 0.88, "of_which_the_change_from_the_perfect_film_eV": 0.98, "absorption_in_the_perfect_film": {"cross-section_in_Mb_at_every_0.5_eV_from_528_eV": {"r²SCAN, whole hole": "0.00 0.00 0.00 0.00 0.00 0.00 0.00 0.03 0.10 0.24 0.53 0.82 0.94 1.01 1.04 0.98 0.82 0.69 0.59 0.62 0.72 0.74 0.74 0.75 0.82 0.86 0.74 0.60 0.52 0.50 0.49 0.43 0.35 0.31 0.30 0.32 0.34 0.33 0.29 0.27 0.29", "r²SCAN, half a hole": "0.00 0.00 0.00 0.00 0.00 0.00 0.01 0.04 0.11 0.24 0.42 0.58 0.75 0.93 1.07 1.12 1.00 0.79 0.67 0.72 0.75 0.78 0.81 0.90 1.08 1.13 0.95 0.77 0.74 0.80 0.71 0.54 0.43 0.38 0.37 0.40 0.41 0.38 0.33 0.33 0.35", "LAK, whole hole": "0.00 0.00 0.00 0.00 0.00 0.00 0.01 0.04 0.12 0.27 0.55 0.83 0.95 1.00 1.01 0.94 0.79 0.68 0.57 0.58 0.68 0.70 0.69 0.71 0.78 0.80 0.70 0.58 0.51 0.49 0.49 0.43 0.37 0.32 0.30 0.31 0.33 0.32 0.28 0.26 0.29"}, "peaks_in_eV_(and_Mb)": {"r²SCAN, whole hole": "534.9 (1.04), 540.3 (0.87), 546.1 (0.34)", "r²SCAN, half a hole": "535.4 (1.13), 540.3 (1.14), 542.5 (0.80), 545.8 (0.42)", "LAK, whole hole": "534.9 (1.01), 540.3 (0.80), 546.0 (0.33)"}, "edge_eV": {"r²SCAN, whole hole": 532.51, "r²SCAN, half a hole": 532.52, "LAK, whole hole": 532.46}, "mean_energy_eV": {"r²SCAN, whole hole": 538.81, "r²SCAN, half a hole": 539.28, "LAK, whole hole": 538.78}}, "absorption_with_the_defect": {"cross-section_in_Mb_at_every_0.5_eV_from_528_eV": {"r²SCAN, whole hole": "0.00 0.00 0.00 0.00 0.00 0.00 0.00 0.00 0.00 0.02 0.15 0.54 1.10 1.39 1.47 1.24 0.90 0.79 0.86 0.95 0.92 0.86 0.76 0.66 0.62 0.56 0.49 0.37 0.32 0.32 0.32 0.29 0.27 0.28 0.29 0.28 0.27 0.27 0.26 0.26 0.30", "r²SCAN, half a hole": "0.00 0.00 0.00 0.00 0.00 0.00 0.00 0.00 0.01 0.06 0.16 0.36 0.61 0.95 1.30 1.34 1.10 0.97 1.00 1.14 1.30 1.22 1.03 0.94 0.88 0.79 0.65 0.53 0.48 0.46 0.41 0.36 0.36 0.37 0.34 0.32 0.30 0.28 0.28 0.31 0.33", "LAK, whole hole": "0.00 0.00 0.00 0.00 0.00 0.00 0.00 0.00 0.00 0.03 0.19 0.63 1.13 1.34 1.41 1.20 0.87 0.75 0.83 0.94 0.92 0.83 0.69 0.60 0.58 0.55 0.48 0.38 0.32 0.31 0.30 0.27 0.26 0.28 0.28 0.27 0.27 0.27 0.26 0.26 0.29"}, "peaks_in_eV_(and_Mb)": {"r²SCAN, whole hole": "534.9 (1.47), 537.6 (0.95)", "r²SCAN, half a hole": "535.3 (1.38), 538.1 (1.30)", "LAK, whole hole": "534.9 (1.42), 537.7 (0.95)"}, "edge_eV": {"r²SCAN, whole hole": 533.18, "r²SCAN, half a hole": 533.25, "LAK, whole hole": 533.09}, "mean_energy_eV": {"r²SCAN, whole hole": 538.41, "r²SCAN, half a hole": 538.91, "LAK, whole hole": 538.36}}, "change_from_the_perfect_film_eV": {"edge": {"r²SCAN, whole hole": 0.67, "r²SCAN, half a hole": 0.72, "LAK, whole hole": 0.63}, "mean energy": {"r²SCAN, whole hole": -0.39, "r²SCAN, half a hole": -0.37, "LAK, whole hole": -0.42}}, "run_times": ["r²SCAN ground state, with core levels and field gradients, in VASP, 2 runs (173 to 174 atoms): 789 to 838 s each on 16 vCPUs (AMD EPYC, Intel Xeon).", "r²SCAN single point with a core hole, and its absorption at that density, in VASP, 2 runs (173 to 174 atoms): 1,644 to 1,928 s each on 16 vCPUs (AMD EPYC, Intel Xeon).", "r²SCAN single point with half a core hole, and its absorption at that density, in VASP, 2 runs (173 to 174 atoms): 1,852 to 2,209 s each on 16 vCPUs (AMD EPYC).", "LAK single point with a core hole, and its absorption at that density, in VASP, 2 runs (173 to 174 atoms): 1,690 to 1,983 s each on 16 vCPUs (AMD EPYC, Intel Xeon).", "LAK ground state, with core levels and field gradients, in VASP, 2 runs (173 to 174 atoms): 624 to 752 s each on 16 vCPUs (AMD EPYC)."]}